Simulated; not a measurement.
{"formula": "CaIrO3", "space_group": "Cmcm", "property": "magnetic ordering temperature, exchange couplings and magnons", "method": {"name": "r²SCAN linear response, with a classical Monte Carlo", "program": "The DFT code and UppASD 6.0.2"}, "notes": ["These values belong to the calculated collinear order, which may well not be the real one, and another order would have others.", "The spins are turned slightly, with all the electrons free to relax, and the energy is mapped on E = −Σ J e·e over pairs of unit vectors, so a positive J favours parallel spins.", "The model leaves out anisotropy, which can hold a collinear order against a small gain.", "The Curie–Weiss temperature is much rougher than an ordering temperature, and can have the wrong sign where couplings compete.", "A coupling's neighbours are the number of such pairs that an atom of its first site has, on average.", "An element's sites are numbered as they come in the structure.", "The values leave out spin–orbit coupling.", "The remaining notes are on the crystal's structure and ground state.", "Without a U, r²SCAN can turn an insulating oxide or halide with moments into a metal.", "The magnetic orders were compared without spin–orbit coupling, which is strong on Ir, and can change which is lowest.", "r²SCAN can give a metal moments that are too large, or that the real one lacks, and can choose the wrong order."], "caution": "Some of these results are doubtful; see the notes after them.", "structure": {"cell": {"a": 3.17, "b": 9.777, "c": 7.288}, "sites": [["Ca", "4c", 0, 0.2483, 0.25], ["Ir", "4a", 0, 0, 0], ["O", "4c", 0, 0.9217, 0.25], ["O", "8f", 0, 0.3745, 0.5506]], "relaxed_in": "r²SCAN", "starting_structure": "a measured one from the Crystallography Open Database"}, "values": {"neel_temperature_K": null, "mean_field_temperature_K": null, "curie_weiss_temperature_K": 201, "model_keeps_the_order": false, "magnon_bandwidth_meV": null, "mean_spins_with_what_they_induce_μB": {"Ir": 0.91}, "chief_couplings": [{"pair": "Ir–Ir", "distance_Å": 3.17, "neighbours": 2, "spins": "parallel", "J_meV": 22.5}, {"pair": "Ir–Ir", "distance_Å": 3.64, "neighbours": 1, "spins": "parallel", "J_meV": 10.6}, {"pair": "Ir–Ir", "distance_Å": 3.64, "neighbours": 1, "spins": "opposed", "J_meV": 2.5}, {"pair": "Ir–Ir", "distance_Å": 4.83, "neighbours": 2, "spins": "parallel", "J_meV": -1.5}, {"pair": "Ir–Ir", "distance_Å": 4.83, "neighbours": 2, "spins": "opposed", "J_meV": 0.1}, {"pair": "Ir–Ir", "distance_Å": 6.34, "neighbours": 2, "spins": "parallel", "J_meV": 1.0}, {"pair": "Ir–Ir", "distance_Å": 6.82, "neighbours": 4, "spins": "parallel", "J_meV": 0.09}, {"pair": "Ir–Ir", "distance_Å": 7.29, "neighbours": 2, "spins": "opposed", "J_meV": -6.1}, {"pair": "Ir–Ir", "distance_Å": 7.95, "neighbours": 4, "spins": "opposed", "J_meV": 1.6}, {"pair": "Ir–Ir", "distance_Å": 9.51, "neighbours": 2, "spins": "parallel", "J_meV": -1.2}]}, "measured": ["The measured magnetic order is antiferromagnetic, in a stripe pattern, with slight canting, at 10 K, by resonant x-ray diffraction, on a single crystal (Ohgushi et al., arXiv:1108.4523, 2011).", "The measured Néel temperature is 115 K (quoted by Moretti Sala et al., arXiv:1402.0893, 2014).", "A real order can be non-collinear, or repeat over a longer distance than any of the few arrangements that are calculated."], "ground_state": {"method": "r²SCAN", "program": "dft", "energy_above_hull_meV_per_atom": 0, "magnetic_order": "antiferromagnetic", "kind_of_order_is_decided_in_this_method": false}, "notes_on_the_results": {"notes": ["An oxide or a halide without a gap is often a false metal, whose couplings can be far from the real crystal's.", "In this calculation it is a metal. The moment on O1 (0.16 μB) counts as induced, and not as a spin. Induced moments are by Hirshfeld's partitioning.", "All of one atom's couplings add up to: Ir +57.8 meV. In such a sum each counts as positive where it favours this order. The model fades them out between 12 and 24 Å, and each sum is of the faded ones, though the chief couplings are given whole. Pairs that the crystal's symmetry relates have different couplings in this order, which no Heisenberg model on a rigid lattice would give. The couplings are therefore averaged for all but the magnons, and then add up to: Ir +53.4 meV. In the model, parallel spins lie 0.76 meV per spin above this order, with the structure held.", "Cooled in UppASD, the model ends in a spiral or canted state, 1.3 meV per spin below this order. That gain is 4.7% of the cooled state's energy. In that state the Ir–Ir pairs at 3.64 Å that are opposed in this order have a mean cosine of +0.38, and the Ir–Ir pairs at 3.64 Å that are parallel in this order have a mean cosine of +0.38.", "In a classical Monte Carlo (UppASD) the cooled state orders at 80 K, against 216 K in mean field. Since that state isn't the collinear order that was calculated, neither of its temperatures is given as a value. Couplings from small turns may not hold so far from the calculated order, so they suggest only that turning some spins would lower it. In one direction its order has next to no stiffness, since its layers or chains are hardly coupled or since couplings cancel, and a lone layer or chain of such spins never quite orders. So the Monte Carlo's figure is only an estimate: the temperature at which the order spreads across the finite sample that was simulated, or across one of its layers. Whether and where the real crystal orders would depend on its anisotropy and on quantum fluctuations, which are left out.", "The response is on a k-mesh of 432 points, with a smearing of 0.1 eV.", "A metal's distant couplings converge slowly. In our test on 142 metals of up to 16 atoms, by the force theorem, a k-mesh 1.5 times as fine, with the couplings faded out by 36 Å, changed the mean-field temperature by a median 1%. It changed those stiffnesses and magnon speeds that we would give as values by a median 3%, and one in ten by over 14%, and it reversed the order's stability against small turns in 9 of the metals.", "The remaining notes are on the crystal's structure and ground state.", "The gap with spin–orbit coupling isn't given, since it didn't pass our checks.", "Learned potentials relaxed some other structures of this formula and put them higher, and DFT didn't calculate them, so one may still be lower.", "The magnetic order is undecided, since the lowest states are too close to rank with confidence."]}, "run_times": {"this_property": ["r²SCAN single point (20 atoms, 96 k-points, spin-polarised, light settings): 51 s on 4 vCPUs (Intel Xeon).", "r²SCAN single point with exchange couplings (20 atoms, 432 k-points, spin-polarised): 8.0 min on 16 vCPUs (Intel Xeon).", "UppASD, classical Heisenberg Monte Carlo temperature scan with the model's ground state and spin waves (4 spins and 2,052 couplings per cell, supercells of some thousands of spins): 7.1 min on 2 vCPUs (AMD EPYC).", "Together these used 2.4 vCPU-hours."]}}